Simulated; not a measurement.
{"formula": "Rb3Cd2Br3Cl4", "space_group": "Immm", "property": "electric field gradients and quadrupole couplings", "method": {"name": "r²SCAN+rVV10", "program": "dft", "known_error": "In our tests on 74 crystals, 83 quadrupole couplings of various elements lay typically 10% from the measured ones, and within 25% four times in five, though small ones can be far off."}, "notes": ["The gradients are for atoms at rest. Vzz is the tensor's principal value of largest size. A coupling is the size of eQVzz/h, for the isotope's tabulated quadrupole moment Q (Stone, IAEA, INDC(NDS)-0833, 2021). A site's number counts its element's sites in the structure's order.", "The remaining notes are on the crystal's structure and ground state.", "The gap of a halide in r²SCAN+rVV10 is typically 25 to 35% too narrow, by our tests."], "caution": "Some of these results are doubtful; see the notes after them.", "structure": {"cell": {"a": 5.195, "b": 5.431, "c": 26.926}, "sites": [["Rb", "2a", 0, 0, 0], ["Rb", "4i", 0, 0, 0.1821], ["Cd", "4i", 0, 0, 0.396], ["Br", "2c", 0.5, 0.5, 0], ["Br", "4j", 0.5, 0, 0.0958], ["Cl", "4i", 0, 0, 0.3011], ["Cl", "4j", 0.5, 0, 0.3998]], "relaxed_in": "r²SCAN+rVV10", "starting_structure": "a calculated one from the Alexandria database"}, "values": {"sites": {"Rb1": {"Vzz_1e21_V_per_m2": -0.96, "asymmetry": 0.61, "isotope": "87Rb", "quadrupole_coupling_size_MHz": 3.08, "highest_NQR_line_MHz": 1.63}, "Rb2": {"Vzz_1e21_V_per_m2": -2.26, "asymmetry": 0.03, "isotope": "87Rb", "quadrupole_coupling_size_MHz": 7.3, "highest_NQR_line_MHz": 3.65}, "Cd": {"Vzz_1e21_V_per_m2": -2.2, "asymmetry": 0.86}, "Br1": {"Vzz_1e21_V_per_m2": 24.1, "asymmetry": 0.02, "isotope": "79Br", "quadrupole_coupling_size_MHz": 180, "highest_NQR_line_MHz": 89.9}, "Br2": {"Vzz_1e21_V_per_m2": 23.1, "asymmetry": 0.04, "isotope": "79Br", "quadrupole_coupling_size_MHz": 173, "highest_NQR_line_MHz": 86.3}, "Cl1": {"Vzz_1e21_V_per_m2": 7.74, "asymmetry": 0.09, "Vzz_axis": "along c (towards a neighbouring Cd)", "isotope": "35Cl", "quadrupole_coupling_size_MHz": 15.3, "highest_NQR_line_MHz": 7.66}, "Cl2": {"Vzz_1e21_V_per_m2": 11.9, "asymmetry": 0.1, "Vzz_axis": "along a (towards a neighbouring Cd)", "isotope": "35Cl", "quadrupole_coupling_size_MHz": 23.4, "highest_NQR_line_MHz": 11.7}}}, "ground_state": {"method": "r²SCAN+rVV10", "program": "dft", "energy_above_hull_meV_per_atom": 35, "magnetic_order": "none"}, "notes_on_the_results": {"notes": ["By Löwdin's projections, Cl1's p orbital along the axis of Vzz holds 1.84 electrons, and the two across it 1.96 each on average; Cl2's p orbital along the axis of Vzz holds 1.81 electrons, and the two across it 1.96 each on average. These counts move charge from anions to cations, so they compare only between sites with like neighbours, and to about 0.03 electron. In our tests an imbalance of under 0.2 electron followed the gradient poorly.", "Where the asymmetry is near 1, Vzz's sign and axis say little."]}, "run_times": {"this_property": ["r²SCAN+rVV10 single point with electric field gradients (12 atoms, 100 k-points): 38 s on 4 vCPUs (Intel Xeon).", "r²SCAN+rVV10 single point (12 atoms, 100 k-points): 48 s on 4 vCPUs (Intel Xeon).", "Together these used 5.7 vCPU-minutes."]}}